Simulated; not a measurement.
{"formula": "Mg2GeBi", "space_group": "R3m", "property": "plasma frequency and Fermi velocity", "method": {"name": "r²SCAN+rVV10", "program": "The DFT code and BoltzTraP2 26.3.1", "known_error": "In our tests on 28 metals, its plasma frequencies missed the measured ones by 13% in the median and were mostly too high, most of all in the magnets Fe and FeSn, at 1.7 and 2.6 times the measured."}, "notes": ["BoltzTraP2 interpolated the bands from 264 irreducible k-points. The sums over the Fermi surface are at 300 K, without spin–orbit coupling. The plasma frequency is Drude's, unscreened. All electrons are taken to have one mean free path λ, which isn't calculated. Correlations that make electrons heavier are left out."], "values": {"plasma_frequency_eV": 4.45, "rms_fermi_velocity_1e5_m_per_s": 8.43, "resistivity_times_mean_free_path_1e-16_ohm_m2": 21.4, "lowest_plasma_frequency_eV": 4.04, "highest_plasma_frequency_eV": 4.64, "resistivity_times_mean_free_path_along_best_axis_1e-16_ohm_m2": 20.2, "resistivity_times_mean_free_path_along_worst_axis_1e-16_ohm_m2": 24.2}, "structure": {"cell": {"a": 4.388, "c": 17.469}, "sites": [["Mg", "3a", 0, 0, 0], ["Mg", "3a", 0, 0, 0.2021], ["Ge", "3a", 0, 0, 0.5974], ["Bi", "3a", 0, 0, 0.4358]], "relaxed_in": "r²SCAN+rVV10", "starting_structure": "a calculated one from the Alexandria database"}, "ground_state": {"method": "r²SCAN+rVV10", "program": "dft", "energy_above_hull_meV_per_atom": 95, "magnetic_order": "none"}, "notes_on_the_results": {"notes": ["The plasma frequency is 4.64 eV in the ab plane and 4.04 along c, with a root mean square of 4.45. On their own k-mesh, these sums have 0.26 states per eV and atom at the Fermi level.", "The resistivity times λ is 20.2 × 10⁻¹⁶ Ω m² in the ab plane and 24.2 along c, with a harmonic mean of 21.4."]}, "run_times": {"this_property": ["r²SCAN+rVV10 single point with band energies, 3 runs (4 atoms, 500 k-points): from 7 s (bands at 98 k-points) to 40 s (bands at 320 k-points) on 4 vCPUs, summing to 55 s.", "BoltzTraP2, band interpolation and Boltzmann transport, 2 runs (4 atoms, 2 bands): 8 s (264 irreducible k-points) and 9 s (98 irreducible k-points) on 4 vCPUs (AMD EPYC).", "Together these used 4.8 vCPU-minutes."]}}